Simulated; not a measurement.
{"formula": "C6H10O5", "space_group": "P2_1", "property": "refractive index and optical absorption", "method": {"name": "r²SCAN+rVV10 by independent particles, moved to HSE06's gap, without excitons, local fields, phonons or spin–orbit coupling", "program": "dft", "known_error": "In our tests on three crystals of molecules or rare-gas atoms the refractive index was 6 to 9% too high, partly because their relaxed cells are denser than the measured ones."}, "notes": ["The onsets rest on HSE06's gap, which is too narrow in such crystals, and leave out excitons, which lower a real edge and so take back much of that error, or reverse it. In our two tests, that gap lay 0.3 and 0.4 eV above the measured edge of absorption.", "Coordinates of k are in the reciprocal axes of the conventional cell.", "The remaining notes are on the crystal's structure and ground state.", "In a crystal of molecules, the gap in r²SCAN+rVV10 was typically 35 to 45% narrower than by G₀W₀ in our tests."], "structure": {"cell": {"a": 6.112, "b": 8.651, "c": 6.364, "beta": 92.49}, "sites": [["C", "2a", 0.01, 0, 0.4472], ["C", "2a", 0.0343, 0.6029, 0.7429], ["C", "2a", 0.1221, 0.0793, 0.6324], ["C", "2a", 0.2382, 0.5323, 0.8475], ["C", "2a", 0.3502, 0.4587, 0.6602], ["C", "2a", 0.3881, 0.6431, 0.9717], ["H", "2a", 0.0199, 0.1743, 0.6865], ["H", "2a", 0.0704, 0.7201, 0.691], ["H", "2a", 0.1036, 0.107, 0.1544], ["H", "2a", 0.0365, 0.9494, 0.8714], ["H", "2a", 0.1025, 0.8973, 0.407], ["H", "2a", 0.276, 0.1279, 0.5813], ["H", "2a", 0.305, 0.3552, 0.0447], ["H", "2a", 0.2961, 0.6978, 0.0957], ["H", "2a", 0.3716, 0.8348, 0.8045], ["H", "2a", 0.4766, 0.0775, 0.9549], ["O", "2a", 0.1723, 0.976, 0.8009], ["O", "2a", 0.1739, 0.4073, 0.9787], ["O", "2a", 0.2071, 0.4472, 0.4945], ["O", "2a", 0.4658, 0.9092, 0.342], ["O", "2a", 0.4827, 0.7554, 0.8397]], "relaxed_in": "r²SCAN+rVV10", "starting_structure": "a measured one from the Crystallography Open Database"}, "values": {"refractive_index_at_long_wavelengths": 1.58, "electronic_permittivity": 2.5, "refractive_index_at_589_nm": 1.59, "refractive_index_at_589_nm_by_polarisation": {"along b": 1.56, "at 12° from c": 1.57, "at 14° from a": 1.64}, "birefringence_at_long_wavelengths": 0.078, "birefringence_at_589_nm": 0.083, "abbe_number": 71, "onset_of_direct_absorption_at_1_per_μm_eV": 6.51, "onset_above_band_gap_eV": 0.09, "onset_of_direct_absorption_at_10_per_μm_eV": 7.69, "direct_absorption_at_589_nm_per_μm": 0, "efficiency_of_an_ideal_solar_cell_0.5_μm_thick_by_direct_absorption_percent": 0.0}, "ground_state": {"method": "r²SCAN+rVV10", "program": "dft", "energy_above_hull_meV_per_atom": 202, "magnetic_order": "none"}, "notes_on_the_results": {"notes": ["Every transition is moved up by 1.36 eV, which makes the least direct gap 6.50 eV, as in HSE06. The band gap in HSE06 is 6.42 eV, and without phonons nothing is absorbed between the two.", "The transition across r²SCAN+rVV10's least direct gap, at the zone-boundary point k = (0, 0, 0.5), is weak: its Kane energy 2|p|²/m is 0.02 eV, as a mean over polarisations. The first transition at that point whose mean Kane energy is 1 eV or more lies 1.22 eV higher.", "The polarisations' onsets lie close together: their spread, from where one reaches 1 per μm to where all do, is 0.01 eV.", "Up to 13 eV, the mean ε₂, smoothed by 0.1 eV, has peaks of 0.25 at 6.6 eV and 1.8 at 7.9 eV.", "The remaining notes are on the crystal's structure and ground state.", "Its volume ends 7% smaller than in the measured structure from which it began. The calculation leaves out thermal and zero-point expansion."]}, "run_times": {"this_property": ["HSE06 single point with band energies (42 atoms, 20 k-points, bands at 8 k-points): 34 s on 16 vCPUs (Intel Xeon).", "r²SCAN+rVV10 single point with independent-particle optics (42 atoms, 60 k-points, 154 bands, k·p interpolation between the k-points): 40 s on 16 vCPUs (Intel Xeon).", "r²SCAN+rVV10 single point with independent-particle optics (42 atoms, 60 k-points, 1 k-point for the optics, 64 empty bands): 40 s on 16 vCPUs (Intel Xeon).", "Together these used 30 vCPU-minutes."]}}